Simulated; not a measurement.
{"formula": "Ta3SeCl7", "space_group": "P3m1", "property": "relaxed structure and formation energy", "method": {"name": "r²SCAN+rVV10", "program": "dft", "known_error": "On layered crystals in our tests, it missed measured formation enthalpies by 0.08 eV per atom and volumes by 1.9% on average. Its competing phases and elements may have used any of our builds. Put on one zero, their energies agreed within 0.13 meV per atom in nine of ten, but about one magnetic run in fifty ended in another state."}, "notes": ["A learned potential took the relaxation's first steps, and DFT finished it. No distortion of lower symmetry was looked for, except any that an order of spins or orbitals brings, so the crystal may be unstable against one.", "The values with spin–orbit coupling rest on a further run, with no atom moved. All the others leave it out.", "The hull is built from a list of measured and predicted phases of these elements, in the same method. Most of those were relaxed by a learned potential and then loosely by DFT, which in a few left the potential's cell as it was.", "In our tests the cohesive energies of 22 transition metals missed by 0.4 eV per atom on average, and a compound carries its elements' errors in proportion.", "A label such as Cl1 counts that element's sites, in the structure's order.", "The formation energy is relative to bcc Ta, trigonal Se and Cl₂ molecules."], "caution": "Some of these results are doubtful; see the notes after them.", "values": {"formation_energy_eV_per_atom": -1.526, "energy_above_hull_meV_per_atom": 0, "cohesive_energy_eV_per_atom": 4.88, "band_gap_eV": 1.02, "gap_is_direct": true, "least_direct_gap_eV": 1.02, "density_g_per_cm3": 5.75, "volume_Å3_per_atom": 22.82, "magnetic_order": "none", "formation_energy_with_spin_orbit_eV_per_atom": -1.521, "band_gap_with_spin_orbit_eV": 1.03, "least_direct_gap_with_spin_orbit_eV": 1.03, "dimensions_of_bonding": 2, "is_polar": true, "nearest_neighbours_Å": {"Ta–Cl": 2.41, "Ta–Se": 2.51}, "neighbours": {"Ta": "5 Cl (2 at 2.41, 2 at 2.52 and 1 at 2.66 Å), 1 Se at 2.51 Å and 2 Ta at 2.82 Å [TaCl₅Se octahedron, uneven bonds, angles 79 to 109°]", "Se": "3 Ta at 2.51 Å", "Cl1": "3 Ta at 2.66 Å", "Cl2": "2 Ta at 2.52 Å (104° apart)", "Cl3": "2 Ta at 2.41 Å (72° apart)"}, "lowest_mixture_of_other_formulas": [{"formula": "Ta2Cl5", "space_group": "Ia-3d", "share_of_atoms": 0.7, "formation_energy_eV_per_atom": -1.591, "structure_is_from": "the Materials Project"}, {"formula": "TaCl5", "space_group": "C2/m", "share_of_atoms": 0.164, "formation_energy_eV_per_atom": -1.654, "structure_is_from": "the Materials Project"}, {"formula": "TaSe2", "space_group": "P6_3/mmc", "share_of_atoms": 0.136, "formation_energy_eV_per_atom": -0.938, "structure_is_from": "the Materials Project"}], "energy_above_that_mixture_meV_per_atom": -13}, "structure": {"cell": {"a": 6.795, "c": 6.278}, "sites": [["Ta", "3d", 0.1385, 0.8615, 0], ["Se", "1a", 0, 0, 0.3041], ["Cl", "1b", "1/3", "2/3", 0.7842], ["Cl", "3d", 0.5002, 0.4998, 0.2094], ["Cl", "3d", 0.8317, 0.1683, 0.7506]], "relaxed_in": "r²SCAN+rVV10", "before_relaxation": {"source": "a calculated one from the Alexandria database", "space_group": "P3m1", "cell": {"a": 6.884, "c": 6.981}, "sites": [["Ta", "3d", 0.1385, 0.8615, 0], ["Se", "1a", 0, 0, 0.2767], ["Cl", "1b", "1/3", "2/3", 0.8071], ["Cl", "3d", 0.4996, 0.5004, 0.1859], ["Cl", "3d", 0.8346, 0.1654, 0.7726]]}}, "notes_on_the_results": {"notes": ["Through its 1 Se and 5 Cl, Ta shares edges with 4 Ta.", "The strongest bonds, judged by their lengths, form layers, and the shortest contact between those is Se–Cl at 3.43 Å.", "Another structure of this formula, one built by analogy in space group P6_3mc, lies 1 meV per atom above the crystal, which counts as a tie, and has nearly the same volume.", "No lower state came from starting with parallel or opposed spins.", "The band gap is direct, at M.", "At its size, the gap in r²SCAN+rVV10 is typically 20 to 40% too narrow, by our tests, and can be under half the real one."]}, "run_times": {"relaxation_and_ground_state": ["The learned potential PET-MAD, first guess at the structure, which DFT may not use (11 atoms): 16 s on 4 vCPUs (AMD EPYC).", "r²SCAN+rVV10 single point, 4 runs (11 atoms): from 7 s (36 k-points) to 41 s (36 k-points, spin-polarised, light settings) on 4 vCPUs (Intel Xeon), summing to 83 s.", "r²SCAN+rVV10 relaxation, 3 runs (11 atoms): from 7 s (5×5×5 k-mesh, 2 steps) to 32 s (100 k-points, 8 steps) on 16 vCPUs (Intel Xeon), summing to 47 s.", "r²SCAN+rVV10 single point with band energies (11 atoms, 48 k-points, bands at 54 k-points): 11 s on 16 vCPUs (Intel Xeon).", "r²SCAN+rVV10 single point with band energies (11 atoms, 48 k-points, bands at 31 k-points): 40 s on 4 vCPUs (Intel Xeon).", "r²SCAN+rVV10+SOC single point with band energies (11 atoms, 36 k-points, bands at 8 k-points): 14 s on 16 vCPUs (Intel Xeon).", "Together these used 28 vCPU-minutes."]}}